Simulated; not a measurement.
{"formula": "La2ZnTiO6", "space_group": "P2_1/c", "property": "point defect", "of": {"defect": "Zn on Ti's site"}, "method": {"name": "HSE06 supercell at one k-point, with the atoms held where r²SCAN left them after a search in PBEsol, and corrected for its size", "program": "VASP 6.6.1, with our DFT code for the band gap and the permittivities, and pydefect 0.10.1 for the correction", "known_error": "This sort of defect wasn't checked systematically, but donors' levels deeper than 0.1 eV were 0.3 eV from measured ones on average, and anion vacancies' 0.5 eV."}, "notes": ["Charges from +2 to −2 were calculated, in a supercell of 80 atoms whose images lie 11.1 Å apart. There, at one mean-value k-point, away from Γ, VASP relaxed 15 defect structures with PBEsol, and then, with r²SCAN, the best at each charge that the defect held. A relaxation stops, often at its first step in the second functional, once it is predicted to gain under 4 meV more in the first or 8 meV in the second, and that gain is counted. One that runs out of steps may have up to 50 meV left. The size correction (after Kumagai and Oba) uses a static permittivity of 37 to 40 by axis.", "VASP then ran HSE06 on six of the defect's structures and on the perfect cell, with the atoms held. Those are the states that were stable in r²SCAN or might become so, and the hybrid hasn't tested any other charge. The valence-band top is the perfect cell's highest level, moved by r²SCAN's step from its k-point to the true top, and the gap of 4.7 eV is HSE06's by our DFT code.", "Each charge's spin was chosen at a k-point that splits degenerate levels, and in PBEsol unless another came close there, so a higher one may be the true one. Only the nearest neighbours are listed, so longer bonds may be left out.", "The remaining notes are on the crystal's structure and ground state.", "In a wide-gap oxide of Ti, V, Nb, Ta, Mo or W, the gap in r²SCAN is typically 0 to 15% below the measured edge of absorption, by our tests."], "caution": "Some of these results are doubtful; see the notes after them.", "values": {"host_band_gap_eV": 4.69, "stable_charges": [1, 0, -1, -2], "further_charges_may_be_stable": true, "transition_levels": [{"charges": "+1/0", "above_valence_band_eV": 0.44, "below_conduction_band_eV": 4.25}, {"charges": "0/-1", "above_valence_band_eV": 0.6, "below_conduction_band_eV": 4.09}, {"charges": "-1/-2", "above_valence_band_eV": 0.73, "below_conduction_band_eV": 3.95}]}, "structure": {"cell": {"a": 5.568, "b": 5.629, "c": 9.651, "beta": 125.17}, "sites": [["La", "4e", 0.2572, 0.0387, 0.7492], ["Zn", "2a", 0, 0, 0], ["Ti", "2d", 0.5, 0, 0.5], ["O", "4e", 0.1773, 0.0205, 0.2588], ["O", "4e", 0.2628, 0.7023, 0.0421], ["O", "4e", 0.3433, 0.2192, 0.0446]], "relaxed_in": "r²SCAN", "starting_structure": "a measured one from the Crystallography Open Database"}, "ground_state": {"method": "r²SCAN", "program": "our DFT code", "energy_above_hull_meV_per_atom": 0, "magnetic_order": "none"}, "notes_on_the_results": {"notes": ["The study in r²SCAN has these doubts. At a charge of +2, but for the move of the valence-band top to HSE06's, holes are bound hardly more deeply than in the perfect crystal, if at all, and may lie on the host. So that charge isn't counted. Whether a charge more positive than 0 is stable isn't known, since that turns on an energy that this method can't give. The hybrid ran only on its structures, so a level beside a charge of +2 isn't settled here either.", "As the Fermi level rises through the gap, the defect's charge goes from +1 to 0, then −1, then −2. (+1/0) lies 0.44 eV above the valence-band top and 4.25 eV below the conduction-band bottom. (0/−1) lies 0.60 eV above the valence-band top and 4.09 eV below the conduction-band bottom. (−1/−2) lies 0.73 eV above the valence-band top and 3.95 eV below the conduction-band bottom.", "Counting from the valence-band top, the study from r²SCAN's energies, in the same gap, has (+2/0) at 0.25 eV; (0/−1) at 1.13 eV; (−1/−2) at 1.30 eV. Not all of that study's levels are settled.", "At a charge of −2, it has 6 O at 2.07 to 2.09 Å, where Ti had 6 O at 1.96 Å. At a charge of −1, with one unpaired electron and 70% of the atoms' spin on four O and one Zn, it has 6 O at 2.02 to 2.07 Å, where Ti had 6 O at 1.96 Å. At a charge of 0, with two unpaired electrons and 70% of the atoms' spin on six O and one Zn, it has 6 O at 2.01 to 2.04 Å, where Ti had 6 O at 1.96 Å. At a charge of +1, with one unpaired electron and 56% of the atoms' spin on three O, it has 6 O at 1.92 to 2.31 Å, where Ti had 6 O at 1.96 Å, and one O atom has moved 1.1 Å off its site, and two O have formed a bond of 1.50 Å.", "The charges 0 and −1 are stable by 0.08 eV at most, which is within this method's error, so they may not all be stable. In the study in r²SCAN, the last hole at a charge of +1 is bound hardly more deeply, if at all, than one that traps itself in the perfect crystal, which gains 0.32 eV with its self-interaction avoided. So it may belong or pass to the host, and that charge may not be stable. In such a compound of Ti, HSE06's gap may be too wide as well as too narrow, and the levels' depths err with it."]}, "run_times": {"this_property": ["Our DFT code, r²SCAN single point (20 atoms, 36 k-points): 17 s on 4 vCPUs (AMD EPYC).", "Our DFT code, HSE06 single point with band energies (20 atoms, 24 k-points, bands at 5 k-points): 2.1 min on 16 vCPUs (AMD EPYC).", "Our DFT code, r²SCAN single point with band energies (20 atoms, 72 k-points, bands at 4 k-points): 25 s on 4 vCPUs (AMD EPYC).", "Our DFT code, r²SCAN DFPT Γ-point phonons, permittivity and Born charges with their ground state (20 atoms, 36 k-points, further k-points of its own for the field's response): 48 s on 16 vCPUs (AMD EPYC).", "pydefect, finite-size charge corrections, 25 runs: 2 to 4 s each on 4 vCPUs, summing to 63 s.", "Its runs, timed or not, include those on the perfect crystal, and the semilocal search for the defect's structures."]}}